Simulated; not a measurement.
{"formula": "Sn2GeSi", "space_group": "I-42d", "property": "Mössbauer parameters", "of": {"nucleus": "119Sn"}, "method": {"name": "r²SCAN", "program": "dft", "known_error": "In our tests its isomer shifts missed 27 measured ones by 0.12 mm/s on average, and its splittings were typically a quarter off, and too large for tin(II)."}, "notes": ["The parameters are for atoms at rest. Velocities are for the γ ray of 23.87 keV. The splitting has the sign of eQVzz, for the excited level's tabulated quadrupole moment Q of −132 mb (Stone, IAEA, INDC(NDS)-0833, 2021).", "The isomer shift is against CaSnO₃ or SnO₂, from the density at the nucleus by a straight line that is fitted to the measured shifts of 27 sites. How well it ranks similar crystals hasn't been tested.", "Spin–orbit coupling is left out, which can move the gradients at and beside Sn. In our tests it moved some heavy elements' by next to nothing, and Bi's in Bi₂Se₃ by over half.", "Where the asymmetry is near 1, the signs and Vzz's axis say little.", "The remaining notes are on the crystal's structure and ground state.", "The ground state's two gaps alone don't show whether spin–orbit coupling has inverted the bands.", "With spin–orbit coupling a gap in r²SCAN is usually too narrow, unless the bands are inverted, so it needn't be nearer the real one than the gap without."], "caution": "The crystal's structure or ground state is in some doubt; see the notes after the results.", "structure": {"cell": {"a": 6.071, "c": 12.134}, "sites": [["Sn", "8d", 0.2558, 0.25, 0.125], ["Ge", "4a", 0, 0, 0], ["Si", "4b", 0, 0, 0.5]], "relaxed_in": "r²SCAN", "starting_structure": "a calculated one from the Alexandria database"}, "values": {"sites": {"Sn": {"isomer_shift_mm_per_s": 1.81, "quadrupole_splitting_mm_per_s": 0.23, "Vzz_1e21_V_per_m2": 2.41, "asymmetry": 0.98}}}, "ground_state": {"method": "r²SCAN", "program": "dft", "energy_above_hull_meV_per_atom": 91, "magnetic_order": "none"}, "notes_on_the_results": {"notes": ["At Sn the asymmetry is so near 1 that the quadrupole splitting and Vzz have no sign.", "By Löwdin's projections, Sn's valence shell holds 1.28 s and 2.48 p electrons, of which the p orbital along the axis of Vzz holds 0.82 electrons, and the two across it 0.83 each on average. These counts move charge from anions to cations, so they compare only between sites with like neighbours, and to about 0.03 electron. In our tests an imbalance of under 0.2 electron followed the gradient poorly. In a few test crystals an s electron was worth about +3.6 mm/s of shift, and a p electron −0.4.", "The remaining notes are on the crystal's structure and ground state.", "In r²SCAN, a gap as narrow as this crystal's is often half the real one, or less."]}, "run_times": {"this_property": ["r²SCAN single point with electric field gradients (8 atoms, 200 k-points): 10 s on 4 vCPUs (AMD EPYC).", "r²SCAN single point (8 atoms, 200 k-points): 13 s on 4 vCPUs (AMD EPYC).", "Together these used 92 vCPU-seconds."]}}